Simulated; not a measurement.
{"formula": "Rb2BiCo3F12", "space_group": "C2/m", "property": "effective masses", "method": {"name": "r²SCAN+U without spin–orbit coupling or phonons, as the bare bands' conductivity masses, averaged over each edge's carriers at 300 K", "program": "The DFT code and BoltzTraP2 26.3.1"}, "notes": ["A carrier's mass is the harmonic mean over directions.", "The distance to the next band is the least at one k-point, among the states within 0.1 eV of the edge.", "A density-of-states mass is that of one band with both spins which would hold as many carriers.", "The moments are held in their order, which a real crystal may have lost at 300 K. Another order, even of nearly the same energy, can halve or double a heavy mass.", "Values are capped at 50 mₑ. A heavier mass is only rough, and the interpolation's noise can make it far too light.", "These masses can depend strongly on the U, and with the same U two codes differed by a quarter in one of our tests. Real carriers in such a crystal may hop as small polarons, which are left out.", "Coordinates of k are in the reciprocal axes of the conventional cell.", "The remaining notes are on the crystal's structure and ground state.", "In our tests on five chlorides and bromides, the gap in r²SCAN with a U was up to 1.5 eV too narrow. We have tested no fluoride, whose gap may be several eV too narrow.", "r²SCAN+U can choose the wrong magnetic order, or give one to a crystal that really has none.", "With a U, an order of the d orbitals can distort a crystal far more than it really does."], "caution": "Some of these results are doubtful; see the notes after them.", "values": {"electron_mass_mₑ": 12, "electron_masses_by_direction_mₑ": {"at 19° from the normal to the ab plane": 5.6, "along b": 14, "at 19° from a": "over 50"}, "electron_density_of_states_mass_mₑ": 5.8, "effective_density_of_conduction_states_at_300_K_per_cm3": 3.5e+20, "conduction_bottom_at": "zone-boundary point k = (0, 0, 0.5)", "distance_to_the_next_conduction_band_of_its_spin_eV": 0.22, "distance_to_the_conduction_bottom_of_the_other_spin_eV": 2.64, "hole_mass_mₑ": 11, "hole_masses_by_direction_mₑ": {"along b": 4.0, "at 2° from a": "over 50", "at 2° from the normal to the ab plane": "over 50"}, "hole_density_of_states_mass_mₑ": 7.8, "effective_density_of_valence_states_at_300_K_per_cm3": 5.5e+20, "valence_top_at": "zone-boundary point k = (0, 0, 0.5)", "distance_to_the_next_valence_band_of_its_spin_eV": 0.08, "distance_to_the_valence_top_of_the_other_spin_eV": 0.42}, "structure": {"cell": {"a": 12.751, "b": 7.448, "c": 7.241, "beta": 123.83}, "sites": [["Rb", "4i", 0.3848, 0, 0.6012], ["Bi", "2a", 0, 0, 0], ["Co", "2c", 0, 0, 0.5], ["Co", "4e", 0.25, 0.25, 0], ["F", "4i", 0.1098, 0, 0.3909], ["F", "4i", 0.3062, 0, 0.1075], ["F", "8j", 0.0899, 0.1856, 0.707], ["F", "8j", 0.1393, 0.2328, 0.1227]], "relaxed_in": "r²SCAN+U (U = 2.3 eV on Co)", "starting_structure": "a calculated one from the Alexandria database"}, "ground_state": {"method": "r²SCAN+U", "program": "dft", "energy_above_hull_meV_per_atom": 48, "magnetic_order": "ferrimagnetic", "kind_of_order_is_decided_in_this_method": false}, "notes_on_the_results": {"notes": ["Electrons, whose edge lies at the zone-boundary point k = (0, 0, 0.5): 5.56 mₑ at 19° from the normal to the ab plane, 14.1 along b and 110 at 19° from a, with a harmonic mean of 11.5. Their density-of-states mass, that of one band with both spins which would hold as many carriers as all their valleys do, is 5.77 mₑ. At the edge's own wavevector, the next band of its spin lies 0.28 eV higher. Among the states within 0.1 eV of the edge, that vertical distance falls to about 0.22 eV. The other spin's edge lies about 2.64 eV higher.", "Holes, whose edge lies at the zone-boundary point k = (0, 0, 0.5): 4.05 mₑ along b, 62 at 2° from a and 220 at 2° from the normal to the ab plane, with a harmonic mean of 11.2. Their density-of-states mass, that of one band with both spins which would hold as many carriers as all their valleys do, is 7.80 mₑ. At the edge's own wavevector, the next band of its spin lies 0.16 eV lower. Among the states within 0.1 eV of the edge, that vertical distance falls to about 0.08 eV. The other spin's edge lies about 0.42 eV lower.", "The gap of these bands, 0.47 eV, is well under HSE06's, 1.39, but HSE06 can overstate the gaps of such compounds, so either may be the nearer.", "The real crystal may be a metal, without these band edges.", "The remaining notes are on the crystal's structure and ground state.", "The crystal's relaxation began in space group R-3m with 18 atoms in the primitive cell, and didn't keep that symmetry.", "The magnetic order is undecided, since the lowest states are too close to rank with confidence."], "on_the_method": {"known_error": "We have no test on magnets or on bands as narrow as its electrons' and holes', whose masses depend strongly on the functional and the U, and whose real carriers often hop as small polarons."}}, "run_times": {"this_property": ["r²SCAN+U single point with band energies, 5 runs (18 atoms, 5×5×5 k-mesh, spin-polarised): from 37 s (bands at 57 k-points) to 1.7 min (bands at 320 k-points) on 16 vCPUs (Intel Xeon), summing to 5.2 min.", "BoltzTraP2, band interpolation and Boltzmann transport (18 atoms, 7 bands, 366 irreducible k-points): 7 s on 4 vCPUs (Intel Xeon).", "Together these used 84 vCPU-minutes."]}}